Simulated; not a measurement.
{"formula": "SrCrO4", "space_group": "P2_1/c", "property": "relaxed structure and ground state", "method": {"name": "vdW-DF-cx", "program": "VASP 6.6.1", "in_general": "The crystal is relaxed with density functional theory in VASP, a plane-wave PAW code, using vdW-DF-cx, a nonlocal van der Waals functional, with spin. DFT starts from a learned potential's guess (PET-MAD or PET-OMat) where that lies near the starting structure, and from the starting structure too where the guess goes far. A few collinear magnetic orders are tried wherever a moment survives, and the relaxation keeps the starting symmetry unless such an order lowers it. All this is at 0 K, for perfectly ordered crystals, without zero-point energy, spin–orbit coupling or a Hubbard U. VASP gives the energies, forces and stresses, and our own optimiser moves the atoms and the cell, with the stress corrected for the finite cutoff."}, "values": {"volume_Å3_per_atom": 14.2, "density_g_per_cm3": 3.97, "formation_energy_eV_per_atom": -2.511, "band_gap_eV": 2.78, "least_direct_gap_eV": 2.81, "magnetic_order": "none"}, "structure": {"cell": {"a": 6.707, "b": 7.379, "c": 8.579, "beta": 126.61}, "sites": [["Sr", "4e", 0.1688, 0.1583, 0.2721], ["Cr", "4e", 0.3134, 0.6657, 0.1974], ["O", "4e", 0.1205, 0.6598, 0.6196], ["O", "4e", 0.2007, 0.5043, 0.2576], ["O", "4e", 0.3312, 0.6021, 0.0228], ["O", "4e", 0.4027, 0.2207, 0.1199]], "relaxed_in": "vdW-DF-cx", "starting_structure": "a measured one from the Crystallography Open Database", "before_relaxation": {"space_group": "P2_1/c", "cell": {"a": 6.741, "b": 7.375, "c": 8.591, "beta": 126.77}, "sites": [["Sr", "4e", 0.1699, 0.159, 0.2719], ["Cr", "4e", 0.3108, 0.6649, 0.1977], ["O", "4e", 0.1177, 0.6627, 0.6201], ["O", "4e", 0.2022, 0.5055, 0.2584], ["O", "4e", 0.3275, 0.6012, 0.0256], ["O", "4e", 0.4105, 0.2179, 0.1224]]}}, "measured": ["Measured at an unlisted temperature: a = 6.741 Å, b = 7.375 Å, c = 8.591 Å and β = 126.77° (Effenberger and Pertlik, Zeitschrift für Kristallographie, 1986; COD 9014695). The relaxed volume is 0.4% smaller. In the measured cell, the relaxed fractional coordinates put every atom within 0.05 Å of its measured place."], "notes_on_the_results": {"notes": ["Relaxed SrCrO₄: space group P2_1/c, 24 atoms in the primitive cell, 14.20 Å³ per atom, 3.97 g/cm³", "Neighbours: Sr has 9 O at 2.56 to 2.93 Å [1 more O at 3.26 Å]. Cr has 4 O (2 at 1.64, 1 at 1.65 and 1 at 1.66 Å) [CrO₄ tetrahedron, angles 106 to 112°]. O1 has 1 Cr at 1.66 Å and 3 Sr (1 at 2.61, 1 at 2.70 and 1 at 2.93 Å). O2 has 1 Cr at 1.65 Å and 2 Sr at 2.57 and 2.60 Å. O3 has 1 Cr at 1.64 Å and 2 Sr at 2.59 and 2.73 Å. O4 has 1 Cr at 1.64 Å and 2 Sr at 2.56 and 2.61 Å. The shortest Sr–Cr distance is 3.32 Å.", "Formation energy: −2.511 eV per atom, from fcc Sr (space group Fm-3m), antiferromagnetic bcc Cr (space group Im-3m) and O₂ molecules.", "Magnetism: no moments survive from a start with parallel spins.", "Band gap (vdW-DF-cx): 2.78 eV, indirect, from the zone-boundary point k = (0.5, 0, 0) to a point near k = (0.1, 0.17, 0.13). The least direct gap is 2.81 eV, at a point near k = (0.5, 0.09, 0). Here k is in the reciprocal axes of the conventional cell."]}, "run_times": {"this_calculation": ["The learned potential PET-OMat, first guess at the structure, which DFT may not use (24 atoms): 11 s on 4 vCPUs (AMD EPYC).", "VASP, vdW-DF-cx single point, 2 runs (24 atoms): 92 s (16 k-points, spin-polarised, light settings) and 4.5 min (60 k-points) on 32 vCPUs (AMD EPYC).", "The learned potential PET-OMat, finite-difference Hessian to precondition DFT's relaxation (24 atoms): 11 s on 4 vCPUs (AMD EPYC).", "VASP, vdW-DF-cx relaxation (24 atoms, 16 k-points, 4 steps): 5.8 min on 32 vCPUs (AMD EPYC).", "VASP, vdW-DF-cx single point with band energies (24 atoms, 36 k-points, bands at 143 k-points): 11 min on 32 vCPUs (AMD EPYC).", "Together these used 12 vCPU-hours."]}}